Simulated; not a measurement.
{"formula": "K2Mo2O5(C2O4)2·2H2O", "space_group": "P2_1/c", "property": "relaxed structure and formation energy", "method": {"name": "r²SCAN+U+rVV10 (U = 2.7 eV on Mo)", "program": "dft", "known_error": "On molecular and organic crystals with hydrogen in our tests, none with a Hubbard U, it put 14 formation energies 0.1 eV per atom below their measured enthalpies, and made volumes 5% too small, on average. Its competing phases and elements may have used any of our builds. Put on one zero, their energies agreed within 0.13 meV per atom in nine of ten, but about one magnetic run in fifty ended in another state."}, "notes": ["A learned potential took the relaxation's first steps, and DFT finished it. No distortion of lower symmetry was looked for, except any that an order of spins or orbitals brings, so the crystal may be unstable against one.", "The hull is built from a list of measured and predicted phases of these elements, in the same method. Most of those were relaxed by a learned potential and then loosely by DFT, which in a few left the potential's cell as it was.", "The energies of the metals with a U, and of O₂, F₂ and Cl₂, each have a shift that is fitted to measured formation enthalpies.", "A label such as H1 counts that element's sites, in the structure's order.", "The formation energy is relative to bcc K, Mo's fitted energy, H₂ molecules, graphite and O₂'s fitted energy.", "Our list of phases has no other structure of this formula, so none was compared.", "In our tests on oxides, the gap in r²SCAN with a U missed measured ones by 0.5 eV on average, and was about as often too wide as too narrow."], "values": {"formation_energy_eV_per_atom": -1.552, "energy_above_hull_meV_per_atom": 94, "band_gap_eV": 3.11, "gap_is_direct": true, "least_direct_gap_eV": 3.11, "density_g_per_cm3": 2.77, "volume_Å3_per_atom": 12.49, "magnetic_order": "none", "dimensions_of_bonding": 3, "is_polar": false, "nearest_neighbours_Å": {"H–O": 0.98, "C–O": 1.22, "Mo–O": 1.7, "K–O": 2.68}, "neighbours": {"K": "10 O at 2.68 to 3.32 Å", "Mo": "6 O at 1.70 to 2.24 Å [MoO₆ octahedron, uneven bonds, angles 74 to 106°]", "H1 and H2": "1 O at 0.98 to 0.99 Å, facing 1 O at 1.65 to 1.72 Å (O–H···O 170°)", "C1 and C2": "2 O at 1.22 to 1.30 Å (125 to 127° apart) and 1 C at 1.55 Å", "O1": "2 Mo at 1.88 Å (180° apart) and 2 K at 3.24 Å", "O2": "1 Mo at 1.71 Å and 2 K at 2.68 and 2.89 Å", "O3": "1 Mo at 1.70 Å and 2 K at 2.70 and 3.32 Å", "O4": "2 H at 0.98 and 0.99 Å (110° apart), 1 Mo at 2.24 Å and 1 K at 3.10 Å", "O5": "1 C at 1.30 Å and 1 Mo at 2.09 Å (C–O–Mo 120°)", "O6": "1 C at 1.27 Å, 1 Mo at 2.20 Å (C–O–Mo 117°) and 1 K at 2.89 Å", "O7": "1 C at 1.23 Å and 1 K at 2.80 Å", "O8": "1 C at 1.22 Å and 2 K at 2.83 and 2.85 Å"}, "shortest_distances_of_other_pairs_Å": {"K–C": 3.47, "K–Mo": 3.69, "Mo–Mo": 3.76}, "lowest_mixture_of_other_formulas": [{"formula": "KHCO3", "space_group": "P-1", "share_of_atoms": 0.444, "formation_energy_eV_per_atom": -1.69, "structure_is_from": "the Materials Project"}, {"formula": "CO2", "space_group": "Pa-3", "share_of_atoms": 0.222, "formation_energy_eV_per_atom": -1.419, "structure_is_from": "the Materials Project"}, {"formula": "MoO2", "space_group": "P4_2/mnm", "share_of_atoms": 0.222, "formation_energy_eV_per_atom": -2.067, "structure_is_from": "the Materials Project"}, {"formula": "H2O", "space_group": "R-3", "share_of_atoms": 0.111, "formation_energy_eV_per_atom": -1.085, "structure_is_from": "the Materials Project"}], "energy_above_that_mixture_meV_per_atom": 94}, "measured": ["Measured at 150 K: a = 7.477 Å, b = 14.224 Å, c = 6.573 Å and β = 94.28° (Cunha-Silva et al., Acta Crystallographica E, 2007; COD 2212178). The relaxed volume is 3.2% smaller. In the measured cell, the relaxed fractional coordinates put every atom within 0.08 Å of its measured place.", "Measured: volume 12.91 Å³/atom (150 K, diffraction)."], "structure": {"cell": {"a": 7.388, "b": 14.159, "c": 6.459, "beta": 93.45}, "sites": [["K", "4e", 0.1889, 0.1365, 0.3526], ["Mo", "4e", 0.1029, 0.6083, 0.6274], ["H", "4e", 0.2606, 0.68, 0.2641], ["H", "4e", 0.2799, 0.5664, 0.2543], ["C", "4e", 0.4694, 0.6779, 0.7653], ["C", "4e", 0.4927, 0.5694, 0.754], ["O", "2a", 0, 0, 0], ["O", "4e", 0.0401, 0.198, 0.9515], ["O", "4e", 0.0621, 0.5878, 0.8794], ["O", "4e", 0.213, 0.6199, 0.3129], ["O", "4e", 0.3096, 0.7061, 0.6948], ["O", "4e", 0.3547, 0.5263, 0.6722], ["O", "4e", 0.3641, 0.0341, 0.6758], ["O", "4e", 0.4108, 0.2298, 0.6647]], "relaxed_in": "r²SCAN+U+rVV10 (U = 2.7 eV on Mo)", "before_relaxation": {"source": "a measured one from the Crystallography Open Database", "space_group": "P2_1/c", "cell": {"a": 7.477, "b": 14.224, "c": 6.573, "beta": 94.28}, "sites": [["K", "4e", 0.1935, 0.1369, 0.358], ["Mo", "4e", 0.1019, 0.6079, 0.6256], ["H", "4e", 0.257, 0.6777, 0.272], ["H", "4e", 0.276, 0.5696, 0.26], ["C", "4e", 0.4645, 0.6775, 0.7621], ["C", "4e", 0.4879, 0.5689, 0.7528], ["O", "2a", 0, 0, 0], ["O", "4e", 0.0394, 0.1964, 0.9554], ["O", "4e", 0.0555, 0.5892, 0.8704], ["O", "4e", 0.2113, 0.6196, 0.3151], ["O", "4e", 0.3051, 0.7054, 0.6949], ["O", "4e", 0.348, 0.5257, 0.6753], ["O", "4e", 0.3711, 0.0339, 0.6788], ["O", "4e", 0.4145, 0.2283, 0.6731]]}}, "notes_on_the_results": {"notes": ["Through its 6 O, Mo shares a corner with 1 Mo (Mo–O–Mo 180°). That count leaves out K and C.", "The relaxed crystal is itself among the listed phases, one from the Materials Project, and the Materials Project or the COD lists a sample in its space group.", "No moments survive from a start with parallel spins.", "Occupations of the d shells' natural orbitals, out of 1 for each spin, with U = 2.7 eV on Mo: Mo, 0.42, 0.41, 0.39, 0.38, 0.35 in both spins.", "The band gap is direct, at a point near k = (0, 0.17, 0). Here k is in the reciprocal axes of the conventional cell."]}, "run_times": {"relaxation_and_ground_state": ["The learned potential PET-MAD, first guess at the structure, which DFT may not use (54 atoms): 24 s on 4 vCPUs (AMD EPYC).", "r²SCAN+U+rVV10 single point, 2 runs (54 atoms): 22 s (18 k-points, spin-polarised) and 24 s (60 k-points) on 16 vCPUs (AMD EPYC).", "r²SCAN+U+rVV10 relaxation (54 atoms, 18 k-points, 9 steps): 40 s on 16 vCPUs (AMD EPYC).", "r²SCAN+U+rVV10 single point with band energies, 3 runs (54 atoms, 60 k-points): from 32 s (bands at 25 k-points) to 43 s (bands at 47 k-points) on 16 vCPUs (AMD EPYC), summing to 1.8 min.", "Together these used 54 vCPU-minutes."]}}